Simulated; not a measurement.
{"formula": "CsRb3Au2P2", "space_group": "Pm", "property": "orbital make-up of the electronic states", "method": {"name": "r²SCAN+rVV10, with Löwdin's projections of the states", "program": "our DFT code", "known_error": "In our tests on 61 crystals, our DFT code and VASP agreed within 0.05 eV on a centre and 1 point on a share nine times in ten, but another choice of orbitals often changes a share by 10 to 60% of itself, and typically moves a centre by 0.1 eV, or by 0.3 for an early metal's d and 0.7 for a metal's p."}, "notes": ["Our DFT code projects the states on free atoms' orbitals, made orthogonal by Löwdin's method, and our own script averages over energy, so counts and shares are approximate.", "A shell's centre is the mean energy of the middle 80% of its filled states, over all its element's atoms, and its marks are the means around their 10% and 90% points. Its count includes its share of the bonds, so a formally empty shell has one too.", "Energies are from the valence-band top, and states are counted down to −12 eV, or −17 for Cs 5p, Rb 4p and P 3p. A shell may have gaps between its marks, so its centre is a mean and needn't be a level. Weight in a distant band can pull a mark far out, and the centre too.", "The shares of the highest filled and the lowest empty state are means over any states that are degenerate with them. Those within 0.3 eV can differ, since a flatter band nearby can outweigh that state.", "The empty d shell of Cs isn't projected on, so the other atoms' shares take in part of that weight.", "These states are calculated without spin–orbit coupling, which would split Au 5d, Cs 5p and Rb 4p."], "caution": "Some of these results are doubtful; see the notes after them.", "values": {"filled_shells": {"Cs 5p": {"electrons_per_atom": 5.9, "centre_eV": -9.8, "lower_mark_eV": -10.2, "upper_mark_eV": -9.4}, "Rb 4p": {"electrons_per_atom": 6.0, "centre_eV": -12.53, "lower_mark_eV": -12.8, "upper_mark_eV": -12.2}, "Au 5d": {"electrons_per_atom": 9.7, "centre_eV": -4.1, "lower_mark_eV": -5.1, "upper_mark_eV": -2.9}, "P 3p": {"electrons_per_atom": 4.5, "centre_eV": -1.84, "lower_mark_eV": -5.0, "upper_mark_eV": -0.4}}, "shares_within_0.3_eV_of_the_valence_band_top_percent": {"P 3p": 71, "Au 5d": 14, "the rest": 15}, "shares_within_0.3_eV_of_the_conduction_band_bottom_percent": {"P 3p": 9, "Au 5d": 1, "the rest": 90}, "shares_of_the_highest_filled_state_percent": {"P 3p": 73, "Au 5d": 14, "the rest": 13}, "shares_of_the_lowest_empty_state_percent": {"P 3p": 4, "Au 5d": 1, "the rest": 95}}, "structure": {"cell": {"a": 6.341, "b": 6.34, "c": 6.513, "beta": 107.67}, "sites": [["Cs", "1a", 0, 0, 0], ["Rb", "1a", 0.3481, 0, 0.6629], ["Rb", "1b", 0.0667, 0.5, 0.356], ["Rb", "1b", 0.7218, 0.5, 0.6927], ["Au", "2c", 0.5374, 0.2511, 0.1795], ["P", "1a", 0.7615, 0, 0.4272], ["P", "1b", 0.3054, 0.5, 0.9354]], "relaxed_in": "r²SCAN+rVV10", "starting_structure": "a calculated one from the Open Quantum Materials Database"}, "ground_state": {"method": "r²SCAN+rVV10", "program": "our DFT code", "energy_above_hull_meV_per_atom": 6, "magnetic_order": "none"}, "notes_on_the_results": {"notes": ["The highest energy at which Cs 5p holds most of the states is −9.41 eV, with no empty range between that and the next filled states. The highest energy at which Rb 4p holds most of the states is −12.16 eV, and the next band begins 1.35 eV above that.", "The rest of the states lies in shells that aren't named, such as most elements' outer s, or in no orbital, as between the atoms. At the conduction-band bottom it is so large that the named shells are a poor description. Most metals' empty p shells aren't projected on, so their neighbours' counts and shares take in part of that weight.", "The remaining notes are on the crystal's structure and ground state.", "At its size, the gap in r²SCAN+rVV10 is typically 20 to 40% too narrow, by our tests, and can be under half the real one."]}, "run_times": {"this_property": ["Our DFT code, r²SCAN+rVV10 single point with density of states (8 atoms, 4×4×4 k-mesh, 9×9×9 k-mesh for the density of states): 24 s on 16 vCPUs (AMD EPYC)."]}}